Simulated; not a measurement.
{"formula": "Ca4As2O", "space_group": "I4/mmm", "property": "infrared spectrum", "method": {"name": "r²SCAN, from the harmonic vibrations at Γ and the Born charges", "program": "dft", "known_error": "In our tests of r²SCAN on 200 measured infrared and Raman lines of 41 crystals, half of the frequencies were within 1.6% and nine in ten within 7%, soft ones worst, but no intensity was compared with a measurement."}, "notes": ["By symmetry, the optical modes are 2A1g + 2Eg, seen in Raman spectra alone; 3A2u + 4Eu, seen in infrared spectra alone; and B2u, seen in neither.", "The lines are at their harmonic, transverse frequencies. Stability away from Γ wasn't calculated. Only some are described one by one, mostly the strongest. Intensities are areas, averaged over directions and for a mole of the formula as it's written. A relative one has the largest as 100, and is null where symmetry forbids the line. Brackets give the direction of the field that is absorbed. Only the main shares of the kinetic energy are given. A line with no motion named may still stretch bonds.", "The remaining notes are on the crystal's structure and ground state.", "The gap in r²SCAN is typically 20 to 30% too narrow, by our tests."], "values": {"infrared_active_lines": 7, "strongest_line_cm-1": 429, "its_intensity_km_per_mol": 1373, "total_intensity_km_per_mol": 4053, "highest_polar_longitudinal_frequency_cm-1": 471, "lines": [{"frequency_cm-1": 107, "symmetry": "Eg", "relative_intensity": null, "raman_active": true, "kinetic_energy": "As 97%"}, {"frequency_cm-1": 110, "symmetry": "Eu (⊥ c)", "relative_intensity": 58, "raman_active": false, "kinetic_energy": "Ca 73%, As 27%"}, {"frequency_cm-1": 113, "symmetry": "A2u (∥ c)", "relative_intensity": 40, "raman_active": false, "kinetic_energy": "O 56%, Ca 44%", "motion": "stretches Ca–O"}, {"frequency_cm-1": 150, "symmetry": "Eu (⊥ c)", "relative_intensity": 28, "raman_active": false, "kinetic_energy": "Ca 71%, As 26%"}, {"frequency_cm-1": 182, "symmetry": "A2u (∥ c)", "relative_intensity": 31, "raman_active": false, "kinetic_energy": "As 53%, Ca 43%"}, {"frequency_cm-1": 257, "symmetry": "Eu (⊥ c)", "relative_intensity": 26, "raman_active": false, "kinetic_energy": "Ca 83%, O 17%"}, {"frequency_cm-1": 309, "symmetry": "A2u (∥ c)", "relative_intensity": 12, "raman_active": false, "kinetic_energy": "Ca 64%, O 35%"}, {"frequency_cm-1": 429, "symmetry": "Eu (⊥ c)", "relative_intensity": 100, "raman_active": false, "kinetic_energy": "O 75%, Ca 24%", "motion": "stretches Ca–O"}], "all_absorbing_lines_cm-1": [110, 113, 150, 182, 257, 309, 429], "their_relative_intensities": [58, 40, 28, 31, 26, 12, 100]}, "structure": {"cell": {"a": 4.535, "c": 15.385}, "sites": [["Ca", "4c", 0, 0.5, 0], ["Ca", "4e", 0, 0, 0.1713], ["As", "4e", 0, 0, 0.363], ["O", "2a", 0, 0, 0]], "relaxed_in": "r²SCAN", "starting_structure": "a calculated one from the Materials Project"}, "ground_state": {"method": "r²SCAN", "program": "dft", "energy_above_hull_meV_per_atom": 0, "magnetic_order": "none"}, "notes_on_the_results": {"notes": ["The Born charges, as means over directions and each element's atoms, are 2.30 for Ca, −3.06 for As and −3.10 for O."]}, "run_times": {"this_property": ["r²SCAN DFPT Γ-point phonons, permittivity and Born charges with their ground state (7 atoms, 100 k-points, 240-point k-mesh for the field's response in a reduced basis): 3.4 min on 16 vCPUs (Intel Xeon)."]}}